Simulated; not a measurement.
{"formula": "Na5TbW4O16", "space_group": "I4_1/a", "property": "effective masses", "method": {"name": "r²SCAN without spin–orbit coupling or phonons, as the bare bands' conductivity masses, averaged over each edge's carriers at 300 K", "program": "Our DFT code and BoltzTraP2 26.3.1"}, "notes": ["A carrier's mass is the harmonic mean over directions.", "The distance to the next band is the least at one k-point, among the states within 0.1 eV of the edge.", "A density-of-states mass gives the effective density of states at 300 K, and can lie under the conductivity mass where a band isn't parabolic.", "Spin–orbit coupling on its heavy atoms can change the masses markedly.", "Real 4f levels, which are left out, can lie within the gap, and then take the place of a band edge.", "The remaining notes are on the crystal's structure and ground state.", "Tb is calculated as trivalent, with its 4f electrons held in the core, so their moment and levels are left out. Its PAW file is pslibrary's, regenerated with an added f projector that was set by agreement with VASP.", "Tb's filled 4f level can really lie above the anions' bands, and narrow the gap greatly.", "The gap in r²SCAN is usually too narrow, unless a real 4f level lies inside it.", "The ground state's values with spin–orbit coupling are our DFT code's without it, plus the changes that VASP finds in r²SCAN, since our DFT code can't add it with our PAW files that hold 4f electrons in the core."], "caution": "Some of these results are doubtful; see the notes after them.", "values": {"electron_mass_mₑ": 5.1, "electron_masses_by_direction_mₑ": {"in the ab plane": 4.2, "along c": 8.6}, "electron_density_of_states_mass_mₑ": 4.3, "effective_density_of_conduction_states_at_300_K_per_cm3": 2.2e+20, "conduction_bottom_at": "Γ", "distance_to_the_next_conduction_band_eV": 0.02, "hole_mass_mₑ": 13, "hole_masses_by_direction_mₑ": {"in the ab plane": 14, "along c": 11}, "hole_density_of_states_mass_mₑ": 13, "effective_density_of_valence_states_at_300_K_per_cm3": 1.2e+21, "valence_top_at": "Γ", "distance_to_the_next_valence_band_eV": 0.0}, "structure": {"origin_choice": 2, "cell": {"a": 11.449, "c": 11.274}, "sites": [["Na", "4a", 0, 0.25, 0.125], ["Na", "16f", 0.12, 0.0448, 0.8445], ["Tb", "4b", 0, 0.25, 0.625], ["W", "16f", 0.0933, 0.0669, 0.3638], ["O", "16f", 0.03, 0.3982, 0.2748], ["O", "16f", 0.0609, 0.3644, 0.7891], ["O", "16f", 0.0811, 0.4287, 0.5585], ["O", "16f", 0.1836, 0.4652, 0.9811]], "relaxed_in": "r²SCAN", "starting_structure": "a calculated one from the Materials Project"}, "ground_state": {"method": "r²SCAN", "program": "our DFT code", "energy_above_hull_meV_per_atom": 0, "magnetic_order_without_4f_moments": "none"}, "notes_on_the_results": {"notes": ["Two bands meet at the valence top, to within 5 meV."], "on_the_method": {"known_error": "We have no test on bands as narrow as its electrons' and holes', whose masses depend strongly on the functional, and whose real carriers often hop as small polarons."}}, "run_times": {"this_property": ["Our DFT code, r²SCAN single point with band energies, 5 runs (52 atoms, 16 k-points): from 16 s (bands at 14 k-points) to 3.4 min (bands at 320 k-points) on 16 vCPUs (AMD EPYC), summing to 6.9 min.", "BoltzTraP2, band interpolation and Boltzmann transport (52 atoms, 29 bands, 108 irreducible k-points): 6 s on 4 vCPUs (AMD EPYC).", "Together these used 1.9 vCPU-hours."]}}